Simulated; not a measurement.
{"formula": "C12H12Cl2CuN8O8", "space_group": "C2/m", "property": "Bader charges", "method": {"name": "r²SCAN+rVV10, with Bader's analysis of the density", "program": "our DFT code", "known_error": "In our tests on over 100 crystals, our DFT code's and VASP's mean charges of an element differed by 0.01 e in the median, and by about 0.3 e at most, in perchlorates, where our DFT code's match a calculation with all the electrons."}, "notes": ["Sites are numbered by element in the order of the structure's list, and are given only where an element's atoms differ by 0.05 e or more.", "A Bader charge is not an oxidation state: in a salt it's usually smaller, and in an alloy it also counts how the atoms share the space.", "Our own script averages the atoms' charges, and gives any maximum of the density on a bond between two like atoms of a non-metal or metalloid to those atoms.", "The remaining notes are on the crystal's structure and ground state.", "Without a U, the gap in r²SCAN+rVV10 of a compound with moments on an open d shell can be several times too narrow.", "r²SCAN+rVV10 can choose the wrong magnetic order, or give one to a crystal that really has none."], "caution": "The crystal's structure or ground state is in some doubt; see the notes after the results.", "structure": {"cell": {"a": 12.655, "b": 10.387, "c": 7.372, "beta": 117.67}, "sites": [["Cu", "2a", 0, 0, 0], ["C", "8j", 0.0528, 0.2509, 0.2591], ["C", "8j", 0.1114, 0.0691, 0.4207], ["C", "8j", 0.1468, 0.1634, 0.5671], ["O", "4i", 0.406, 0, 0.3165], ["O", "4i", 0.368, 0, -0.03], ["O", "8j", 0.2401, 0.1142, 0.0678], ["N", "8j", 0.0534, 0.1254, 0.229], ["N", "8j", 0.1091, 0.2764, 0.4608], ["H", "8j", 0.0131, 0.3247, 0.1447], ["H", "8j", 0.1143, 0.3641, 0.5262], ["H", "8j", 0.1919, 0.1608, 0.732], ["Cl", "4i", 0.3116, 0, 0.1017]], "relaxed_in": "r²SCAN+rVV10", "starting_structure": "a measured one from the Crystallography Open Database"}, "values": {"mean_charges_e": {"Cu": 1.16, "C": 0.65, "O": -1.05, "N": -1.31, "H": 0.28, "Cl": 3.28}, "charges_of_unlike_sites_e": {"C1": 1.1, "C2": 0.43, "C3": 0.42, "N1": -1.28, "N2": -1.34, "H1": 0.15, "H2": 0.52, "H3": 0.17}, "mean_basin_volumes_Å3": {"Cu": 11.5, "C": 9.5, "O": 16.4, "N": 13.0, "H": 4.3, "Cl": 5.5}}, "ground_state": {"method": "r²SCAN+rVV10", "program": "our DFT code", "energy_above_hull_meV_per_atom": 543, "magnetic_order": "ferromagnetic", "kind_of_order_is_decided_in_this_method": false}, "notes_on_the_results": {"notes": ["The remaining notes are on the crystal's structure and ground state.", "The crystal's relaxation moved far from the starting structure.", "Its volume ends 7% smaller than in the measured structure from which it began. The calculation leaves out thermal and zero-point expansion.", "The magnetic order is undecided, since the lowest states are too close to rank with confidence. The spins lie 7.4 Å or more apart and hardly couple, so they would be paramagnetic at all but the lowest temperatures."]}, "run_times": {"this_property": ["Our DFT code, r²SCAN+rVV10 single point with Bader charges (43 atoms, 96 k-points, spin-polarised): 62 s on 16 vCPUs (AMD EPYC)."]}}